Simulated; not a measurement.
{"formula": "LaY3In4", "space_group": "Pmma", "property": "relaxed structure and formation energy", "method": {"name": "r²SCAN", "program": "dft", "known_error": "On alloys and other crystals with few anions or none in our tests, it missed measured formation enthalpies by 0.05 eV per atom and volumes by 1.5% on average. Its competing phases and elements may have used any of our builds. Put on one zero, their energies agreed within 0.13 meV per atom in nine of ten, but about one magnetic run in fifty ended in another state."}, "notes": ["A learned potential took the relaxation's first steps, and DFT finished it. No distortion of lower symmetry was looked for, except any that an order of spins or orbitals brings, so the crystal may be unstable against one.", "The hull is built from a list of measured and predicted phases of these elements, in the same method. Most of those were relaxed by a learned potential and then loosely by DFT, which in a few left the potential's cell as it was.", "In our tests the cohesive energies of 22 transition metals missed by 0.4 eV per atom on average, and a compound carries its elements' errors in proportion.", "The states at the Fermi level are averaged over about 0.1 eV.", "A label such as Y1 counts that element's sites, in the structure's order.", "The formation energy is relative to double hcp La, hcp Y (ferromagnetic in r²SCAN, unlike the real metal; the moments lower that metal by about 40 meV per Y atom) and tetragonal In.", "Our list of phases has no other structure of this formula, so none was compared."], "caution": "Some of these results are doubtful; see the notes after them.", "structure": {"cell": {"a": 10.853, "b": 7.249, "c": 5.586}, "sites": [["La", "2a", 0, 0, 0], ["Y", "2b", 0, 0.5, 0], ["Y", "2e", 0.25, 0, 0.4234], ["Y", "2f", 0.25, 0.5, 0.4096], ["In", "4h", 0, 0.264, 0.5], ["In", "4k", 0.25, 0.2635, 0.9025]], "relaxed_in": "r²SCAN", "before_relaxation": {"source": "a calculated one from the Alexandria database", "space_group": "Pmma", "cell": {"a": 10.879, "b": 7.372, "c": 5.534}, "sites": [["La", "2a", 0, 0, 0], ["Y", "2b", 0, 0.5, 0], ["Y", "2e", 0.25, 0, 0.4413], ["Y", "2f", 0.25, 0.5, 0.4296], ["In", "4h", 0, 0.2618, 0.5], ["In", "4k", 0.25, 0.2609, 0.9246]]}}, "values": {"formation_energy_eV_per_atom": -0.605, "energy_above_hull_meV_per_atom": 30, "cohesive_energy_eV_per_atom": 3.84, "band_gap_eV": 0.0, "states_at_fermi_level_per_eV_per_atom": 0.49, "unenhanced_sommerfeld_coefficient_mJ_per_K2_per_mol_of_atoms": 1.15, "density_g_per_cm3": 6.54, "volume_Å3_per_atom": 27.47, "magnetic_order": "ferromagnetic", "kind_of_order_is_decided_in_this_method": false, "net_moment_μB_per_formula_unit": 0.28, "dimensions_of_bonding": 3, "is_polar": false, "nearest_neighbours_Å": {"Y–In": 3.24, "La–In": 3.36}, "neighbours": {"La": "8 In (4 at 3.36 and 4 at 3.39 Å) and 4 Y (2 at 3.60 and 2 at 3.62 Å) [cuboctahedron]", "Y1": "8 In (4 at 3.26 and 4 at 3.28 Å), 2 Y at 3.55 Å and 2 La at 3.62 Å [cuboctahedron]", "Y2": "8 In (2 at 3.29, 4 at 3.35 and 2 at 3.48 Å), 2 La at 3.60 Å and 2 Y at 3.63 Å [anticuboctahedron]", "Y3": "8 In (2 at 3.24, 4 at 3.25 and 2 at 3.31 Å) and 4 Y (2 at 3.55 and 2 at 3.63 Å) [anticuboctahedron]", "In1": "6 Y (2 at 3.25, 2 at 3.28 and 2 at 3.35 Å), 2 La at 3.39 Å and 3 In (1 at 3.42 and 2 at 3.52 Å)", "In2": "6 Y at 3.24 to 3.48 Å, 2 La at 3.36 Å and 3 In (1 at 3.43 and 2 at 3.52 Å)"}, "lowest_mixture_of_other_formulas": [{"formula": "YIn", "space_group": "Cmcm", "share_of_atoms": 0.536, "formation_energy_eV_per_atom": -0.621, "structure_is_by_analogy": true}, {"formula": "La2Y3In4", "space_group": "P2_1/c", "share_of_atoms": 0.321, "formation_energy_eV_per_atom": -0.635, "structure_is_by_analogy": true}, {"formula": "La3In5", "space_group": "Cmcm", "share_of_atoms": 0.143, "formation_energy_eV_per_atom": -0.686, "structure_is_by_analogy": true}], "energy_above_that_mixture_meV_per_atom": 30}, "notes_on_the_results": {"notes": ["The YIn in the mixture lies 17 meV per atom below a measured form, which is in space group Pm-3m (COD 1539397).", "The relaxed crystal is itself among the listed phases, one from Alexandria.", "The magnetic order is undecided, since the lowest states are too close to rank with confidence. DFT often gives a metal weak moments that the real one lacks, so this one's may not be real."]}, "run_times": {"relaxation_and_ground_state": ["The learned potential PET-MAD, first guess at the structure, which DFT may not use (16 atoms): 12 s on 4 vCPUs (AMD EPYC).", "r²SCAN single point, 3 runs (16 atoms): from 20 s (80 k-points, light settings) to 39 s (24 k-points, spin-polarised) on 4 vCPUs (AMD EPYC), summing to 84 s.", "r²SCAN single point, 10 runs: from 12 s (16 atoms, 210 k-points) to 93 s (32 atoms, 48 k-points, spin-polarised, light settings) on 16 vCPUs (AMD EPYC), summing to 7.1 min.", "r²SCAN relaxation (16 atoms, 96 k-points, 5 steps): 20 s on 16 vCPUs (AMD EPYC).", "r²SCAN single point with band energies (16 atoms, 210 k-points, bands at 126 k-points, spin-polarised): 76 s on 16 vCPUs (AMD EPYC).", "Together these used 2.4 vCPU-hours."]}}